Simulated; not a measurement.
{"series": "elimination from an adsorbed fragment, as the site's atoms change (reaction: SiH₂Cl* + H* → SiH₂* + HCl(g); crystal: Si; face: (110); cover of the other sites: H; site: two bonded surface atoms)", "what_changes": "the site's atoms", "about": "These values are gathered from the members' own records, and the series may have further members that aren't given here. A pair of members is compared in the methods that have both. The methods disagree on it if two put it in opposite orders, each by more than any stated margin, and it's otherwise too close to tell if one is within that margin. Signs are counted likewise. A percentage is null where the mean size is within the margin. Agreement between methods doesn't show that they're right.", "quantities": [{"quantity": "the largest rise on the whole way from the reactants to the products, any desorption included, in eV", "methods_and_checks": ["Plane-wave PAW DFT on slabs in the DFT code, with no zero-point terms. A learned potential proposed the structures, r²SCAN+rVV10 converged them, and any other method is a single point on those. This sort of step hasn't been checked against measurements. Where 17 of our saddles' energies from the gas were set against experiments, mostly for small molecules on silicon and metals, r²SCAN+rVV10 was off by 0.38 eV on average (70% of their mean size), and too low in 16. On the same structures the error was 0.30 eV (55%) in rev-vdW-DF2, 0.28 eV (51%) in RPBE. RPBE has no dispersion term, so can put a state that dispersion binds, as it does a large adsorbed molecule, far too high. The methods' agreement is therefore also counted without it. A value “on a cluster” is a hybrid's on the slab, corrected to the named method on a cluster that is cut from it, and so isn't independent of that hybrid's."], "members": [{"member": "at two bonded surface atoms (Ge–SiH₂Cl and Ge–H)", "note": "No saddle was found. Its own record lists a doubt.", "r²SCAN+rVV10": 2.86, "CCSD(T) on a cluster": 3.08, "HSE06-D3(BJ)": 2.88, "rev-vdW-DF2": 2.47, "RPBE": 2.25, "ωB97M-V on a cluster": 3.07}, {"member": "at two bonded surface atoms (Si–SiH₂Cl and Si–H)", "note": "Its own record lists a doubt.", "r²SCAN+rVV10": 2.81, "CCSD(T) on a cluster": 3.24, "HSE06-D3(BJ)": 2.88, "rev-vdW-DF2": 2.69, "RPBE": 2.68, "ωB97M-V": 3.22}], "agreement": {"margin": 0.03, "all methods but CCSD(T) on a cluster and RPBE and ωB97M-V on a cluster": {"on_each_member's_sign": {"agree": 2, "disagree": 0}, "on_each_pair's_order": {"agree": 0, "disagree": 1}}, "all methods": {"on_each_member's_sign": {"agree": 2, "disagree": 0}, "on_each_pair's_order": {"agree": 0, "disagree": 1}}, "HSE06-D3(BJ) against r²SCAN+rVV10": {"on_each_member's_sign": {"agree": 2, "disagree": 0}, "on_each_pair's_order": {"agree": 0, "disagree": 0, "too_close_to_tell": 1}, "mean_difference": 0.045, "mean_absolute_difference_as_percent_of_the_mean_size": 1.6, "mean_absolute_difference_in_changes_between_members_as_percent_of_their_mean_size": 100.0}, "rev-vdW-DF2 against r²SCAN+rVV10": {"on_each_member's_sign": {"agree": 2, "disagree": 0}, "on_each_pair's_order": {"agree": 0, "disagree": 1}, "mean_difference": -0.255, "mean_absolute_difference_as_percent_of_the_mean_size": 9.0, "mean_absolute_difference_in_changes_between_members_as_percent_of_their_mean_size": 540.0}, "CCSD(T) on a cluster against r²SCAN+rVV10": {"on_each_member's_sign": {"agree": 2, "disagree": 0}, "on_each_pair's_order": {"agree": 0, "disagree": 1}, "mean_difference": 0.325, "mean_absolute_difference_as_percent_of_the_mean_size": 11.5, "mean_absolute_difference_in_changes_between_members_as_percent_of_their_mean_size": 420.0}, "RPBE against r²SCAN+rVV10": {"on_each_member's_sign": {"agree": 2, "disagree": 0}, "on_each_pair's_order": {"agree": 0, "disagree": 1}, "mean_difference": -0.37, "mean_absolute_difference_as_percent_of_the_mean_size": 13.1, "mean_absolute_difference_in_changes_between_members_as_percent_of_their_mean_size": 960.0}}}, {"quantity": "the reaction energy, in eV", "methods_and_checks": ["Plane-wave PAW DFT on slabs in the DFT code, with no zero-point terms. A learned potential proposed the structures, r²SCAN+rVV10 converged them, and any other method is a single point on those. This sort of step hasn't been checked against measurements. Where 17 of our saddles' energies from the gas were set against experiments, mostly for small molecules on silicon and metals, r²SCAN+rVV10 was off by 0.38 eV on average (70% of their mean size), and too low in 16. On the same structures the error was 0.30 eV (55%) in rev-vdW-DF2, 0.28 eV (51%) in RPBE. RPBE has no dispersion term, so can put a state that dispersion binds, as it does a large adsorbed molecule, far too high. The methods' agreement is therefore also counted without it. A value “on a cluster” is a hybrid's on the slab, corrected to the named method on a cluster that is cut from it, and so isn't independent of that hybrid's."], "members": [{"member": "at two bonded surface atoms (Ge–SiH₂Cl and Ge–H)", "note": "Its own record lists a doubt.", "r²SCAN+rVV10": 2.39, "HSE06-D3(BJ)": 2.44, "rev-vdW-DF2": 2.26, "RPBE": 1.95}, {"member": "at two bonded surface atoms (Si–SiH₂Cl and Si–H)", "note": "Its own record lists a doubt.", "r²SCAN+rVV10": 2.48, "CCSD(T) on a cluster": 2.59, "HSE06-D3(BJ)": 2.52, "rev-vdW-DF2": 2.39, "RPBE": 2.04, "ωB97M-V": 2.65}], "agreement": {"margin": 0.03, "all methods but RPBE and CCSD(T) on a cluster": {"on_each_member's_sign": {"agree": 2, "disagree": 0}, "on_each_pair's_order": {"agree": 1, "disagree": 0}}, "all methods": {"on_each_member's_sign": {"agree": 2, "disagree": 0}, "on_each_pair's_order": {"agree": 1, "disagree": 0}}, "HSE06-D3(BJ) against r²SCAN+rVV10": {"on_each_member's_sign": {"agree": 2, "disagree": 0}, "on_each_pair's_order": {"agree": 1, "disagree": 0}, "mean_difference": 0.045, "mean_absolute_difference_as_percent_of_the_mean_size": 1.8, "mean_absolute_difference_in_changes_between_members_as_percent_of_their_mean_size": 11.1}, "rev-vdW-DF2 against r²SCAN+rVV10": {"on_each_member's_sign": {"agree": 2, "disagree": 0}, "on_each_pair's_order": {"agree": 1, "disagree": 0}, "mean_difference": -0.11, "mean_absolute_difference_as_percent_of_the_mean_size": 4.5, "mean_absolute_difference_in_changes_between_members_as_percent_of_their_mean_size": 44.4}, "RPBE against r²SCAN+rVV10": {"on_each_member's_sign": {"agree": 2, "disagree": 0}, "on_each_pair's_order": {"agree": 1, "disagree": 0}, "mean_difference": -0.44, "mean_absolute_difference_as_percent_of_the_mean_size": 18.1, "mean_absolute_difference_in_changes_between_members_as_percent_of_their_mean_size": 0.0}}}]}